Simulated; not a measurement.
{"material": "amorphous Ge₂₃Sb₁₁Ag₁₀Te₅₆", "nominal_atomic_percent": {"Ag": 10.0, "Ge": 23.0, "Sb": 11.0, "Te": 56.0}, "how_its_cells_were_made": "The learned potential PET-MAD-S 1.6 cooled 6 melts of about 100 atoms (starting temperature 1000 to 1200 K) at 7.9 to 9.2 K/ps, under 1 GPa and with its pressure corrected to DFT's, to 45% of their starting temperature, and then to 300 K in a few ps. VASP, in r²SCAN+rVV10 without spin, then relaxed each glass's atoms and volume at 0 K. The melts were cooled under a load, which was chosen to bring six trial glasses near their measured densities. So fast a quench leaves more disorder than a real glass has, and the composition may really crystallise or unmix.", "cells": 6, "density": {"method": "The volume that VASP's r²SCAN+rVV10 gave after the learned potential's quench.", "known_error": "It was about 4% under the measured density in 32 chalcogenide glasses and films.", "g_per_cm3": 5.94}, "thermal_conductivity": {"method": "Calculated by the harmonic theory of Allen and Feldman, in r²SCAN+rVV10 without spin, by our plane-wave PAW DFT code. That relaxed each cell's atoms again at its volume, to 0.003 eV/Å, and found its force constants by perturbation theory, at 420 eV and Γ. They were interpolated to 4×4×4 wavevectors, with the long-ranged forces of the Born charges. Those forces are left out in cells 1, 2, 4 and 5, where the filled and empty levels at that k-point, which may be a defect's, lie within 0.5 eV, and the levels there are smeared by 0.05 eV. A mode's diffusivity sums its couplings to the others by the heat flux, and we gave that sum's delta function a Gaussian's standard deviation of 0.28 to 0.3 meV, which is four spacings of the lower half of the modes. The modes have Bose–Einstein statistics, and the structure is frozen at every temperature. Anharmonicity, the long free paths of sound waves, any electrons' heat and a film's interfaces are left out.", "known_error": "It usually reads low, and it failed its check on changes. For about 35 chalcogenide glasses and films at room temperature, it gave a median of about 0.75 of the measured value, and 0.6 to 1.15 for eight in ten. Most bulk selenides read about 0.7, as did Ge₂Sb₂Te₅, the best-measured film, while one laboratory's films and two Te-rich glasses mostly read high. It followed the changes among bulk Ge–Ga–Se glasses, but among like tellurides it did worse than assuming none. Other temperatures are unchecked, and many such glasses soften or crystallise below 600 K.", "numerical_tests": "In tests on about ten chalcogenide cells, another k-point moved the value at 300 K by up to 4%, and the recommended 500 eV by about 1% at most. Leaving out the Born charges' forces lowered it by 2 to 6%. VASP's force constants, with our own sum, gave 7% more in one cell. Twice the atoms moved GeSe₂'s by −1 ± 3%.", "cautions": ["Some of these results are doubtful; see the notes after them."], "at_300_k_w_per_m_k": 0.157, "its_standard_error_over_the_cells": 0.004, "by_cell_at_300_k_w_per_m_k": {"1": 0.173, "2": 0.151, "3": 0.164, "4": 0.154, "5": 0.155, "6": 0.143}, "thermal_diffusivity_at_300_k_mm2_per_s": 0.122, "by_temperature_w_per_m_k": {"100 K": 0.147, "150 K": 0.153, "200 K": 0.155, "250 K": 0.156, "300 K": 0.157, "400 K": 0.157, "500 K": 0.158, "600 K": 0.158}, "notes_on_the_results": {"cautions": ["In cells 1 and 4, some interpolated modes away from Γ are imaginary, and are left out."]}}, "minimum_thermal_conductivity": {"method": "Cahill and Pohl's formula, for comparison, with the speeds of sound from Voigt's averages of VASP's r²SCAN+rVV10 elastic constants. For those a learned potential proposed how the ions follow a strain.", "known_error": "It reads high. For about 35 chalcogenides, the value at 300 K was a median 1.3 times the measured one, and 1.1 to 2.1 for eight in ten. Such cells' Young's moduli average about 14% under the measured ones, so the speeds are probably a little low.", "longitudinal_and_transverse_speeds_km_per_s": [2.45, 1.28], "at_300_k_w_per_m_k": 0.28, "at_high_temperature_w_per_m_k": 0.28}, "thermodynamics": {"method": "Our harmonic sums over the same r²SCAN+rVV10 modes of our DFT code, at constant volume.", "known_error": "They weren't checked against measurements. They leave out anharmonicity, expansion, the glass transition and the configurational entropy.", "heat_capacity_j_per_g_k": {"100 K": 0.182, "150 K": 0.202, "200 K": 0.21, "250 K": 0.214, "300 K": 0.216, "400 K": 0.219, "500 K": 0.22, "600 K": 0.221}, "vibrational_entropy_at_300_k_j_per_k_and_mole_of_atoms": 48.4, "zero_point_energy_mev_per_atom": 18.7}, "vibrations": {"method": "Our sums over the same harmonic r²SCAN+rVV10 modes and Allen–Feldman diffusivities of our DFT code, with the cells pooled. A participation ratio is 1 where all atoms share a mode's energy equally.", "known_error": "They weren't checked against measurements. In four cells of various glasses, VASP's wavenumbers agreed within about 5 cm⁻¹ (root mean square). So small a cell describes the lowest band poorly, and overstates a localised mode's participation ratio.", "columns": ["per cent of the modes", "their mean diffusivity in mm²/s", "per cent of the conductivity at 300 K", "their mean participation ratio at Γ", "per cent of the infrared intensity at Γ, by the Born charges of cells 3 and 6"], "by_wavenumber_per_cm": {"0 to 20": [3.0, 0.468, 11.9, 0.33, 1.5], "20 to 40": [12.3, 0.261, 27.0, 0.44, 5.0], "40 to 60": [15.8, 0.196, 26.1, 0.5, 7.2], "60 to 80": [14.1, 0.141, 16.6, 0.45, 10.7], "80 to 100": [10.4, 0.087, 7.5, 0.33, 14.5], "100 to 120": [8.3, 0.064, 4.4, 0.24, 15.7], "120 to 140": [8.5, 0.042, 2.9, 0.21, 12.9], "140 to 160": [8.3, 0.028, 1.9, 0.15, 12.3], "160 to 180": [8.2, 0.019, 1.2, 0.12, 7.1], "180 to 200": [4.2, 0.008, 0.3, 0.06, 4.8], "200 to 220": [4.3, 0.007, 0.2, 0.04, 4.4], "220 to 240": [2.2, 0.004, 0.1, 0.03, 3.7], "240 to 260": [0.3, 0.002, 0.0, 0.03, 0.1], "260 to 280": [0.2, 0.0, 0.0, 0.02, 0.1]}}, "run_times": ["r²SCAN+rVV10 relaxation, perturbation theory and Allen–Feldman sums in our DFT code, 4 runs (98 to 102 atoms): 3,529 to 5,022 s each on 16 vCPUs (AMD EPYC).", "r²SCAN+rVV10 relaxation, perturbation theory with a field and Allen–Feldman sums in our DFT code, 2 runs (98 to 102 atoms): 4,505 to 5,832 s each on 16 vCPUs (AMD EPYC)."]}